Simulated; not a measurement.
{"formula": "Cu2MnIn", "space_group": "Fm-3m", "property": "surface energy and work function", "of": {"face": "(1 0 0)", "terminations": ["2 Cu, with MnIn at 1.54 Å beneath it as cut", "MnIn, with 2 Cu at 1.54 Å beneath it as cut"]}, "method": {"name": "r²SCAN on a slab", "program": "dft", "known_error": "In our r²SCAN tests on four faces of Fe and Ni, work functions were 0.25 to 1.0 eV too low, and Fe's mean surface energy matched measurement; other magnets' are untested."}, "notes": ["The slab was started in the crystal's magnetic order, and no other was tried at the face.", "The surface stress is rough: in our test on one face of a metal, it went from 0.8 to 1.9 N/m with the mesh and the thickness.", "The moments are sizes, for each element's outermost atoms, however deep those lie. Each is within a sphere whose radius is about 0.4 of its atom's shortest bond, so a change in that bond at the face changes the value by that alone.", "The cut breaks 21.0 Cu–In (2.67 Å), 21.0 Cu–Mn (2.67 Å), 10.5 Cu–Cu (3.09 Å) and 10.5 Mn–In (3.09 Å) bonds per nm², for the two new faces together.", "The slab's two sides differ, so its energy and stress are their means, and any pair of numbers is in the order of the terminations.", "The slab is bare and stoichiometric. A learned potential (PET-OMat) chose its cut and starting positions, from which r²SCAN relaxed it, with its middle held. A reconstruction may have been missed, and no other thickness was tried.", "The remaining notes are on the crystal's structure and ground state.", "r²SCAN can give a metal moments that are too large, or that the real one lacks, and can choose the wrong order."], "structure": {"cell": {"a": 6.171}, "sites": [["Cu", "8c", 0.25, 0.25, 0.25], ["Mn", "4a", 0, 0, 0], ["In", "4b", 0.5, 0.5, 0.5]], "relaxed_in": "r²SCAN", "starting_structure": "a measured one from the Crystallography Open Database", "slab": {"atoms": 16, "thickness_A": 12.3, "surface_cell": {"a": 4.36, "b": 4.36, "gamma": 90.0}}}, "values": {"mean_surface_energy_J_per_m2": 1.51, "work_function_eV": [4.3, 4.21], "mean_tensile_surface_stress_averaged_over_directions_N_per_m": 2.1, "outer_atoms_move_out_from_slab_middle_A": [{"Cu": -0.09}, {"Mn": -0.04, "In": 0.1}], "moment_within_spheres_of_topmost_atoms_μB": [{"Mn": 3.99}, {"Mn": 4.18}], "their_moment_within_spheres_in_the_crystal_μB": [{"Mn": 3.98}, {"Mn": 3.98}]}, "ground_state": {"method": "r²SCAN", "program": "dft", "energy_above_hull_meV_per_atom": 25, "magnetic_order": "ferromagnetic"}, "notes_on_the_results": {"notes": ["Another cut of this face gives 1.46 J/m²."]}, "run_times": {"this_property": ["The learned potential PET-OMat, first guess at the structure, which DFT may not use (4 atoms): 13 s on 4 vCPUs (AMD EPYC).", "The learned potential PET-OMat, screening and relaxations of candidate slabs, 3 runs (at most 96 atoms): from 38 s (1 face) to 2.8 min (8 faces) on 16 vCPUs (AMD EPYC), summing to 4.1 min.", "r²SCAN relaxation in a fixed cell, 6 runs (spin-polarised, cell with vacuum): from 22 s (12 atoms, 81 k-points, 4 steps) to 88 s (32 atoms, 45 k-points, 5 steps) on 16 vCPUs (AMD EPYC), summing to 5.2 min.", "r²SCAN single point, 8 runs (spin-polarised): from 19 s (12 atoms, 169 k-points, cell with vacuum) to 1.9 min (32 atoms, 91 k-points, cell with vacuum) on 16 vCPUs (AMD EPYC), summing to 8.6 min.", "r²SCAN single point, 3 runs (4 atoms, spin-polarised): from 67 s (3,211 k-points) to 2.1 min (3,510 k-points) on 4 vCPUs (AMD EPYC), summing to 4.6 min.", "Together these used 5.1 vCPU-hours.", "These runs were for 6 cuts of its faces together."]}}